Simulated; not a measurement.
{"film": "amorphous In–Ga oxide (In:Ga = 2:1)", "defect": "an oxygen vacancy", "method": "Plane-wave PAW DFT in VASP 6.6.1, with the potentials In_d, Ga_d_GW, Zn, O and H, at 450 eV, in a periodic amorphous cell of about 72 metal atoms, made self-consistent at the one k-point (¼, ¼, ¼). Each run begins with a rough one in PBEsol, which in a charged cell gives a BRMIX warning, as it starts from neutral atoms. Every run is a single point at a structure that r²SCAN relaxed in our DFT code, in a cell that a learned potential had quenched. A defect's structure is a minimum from a search about one site. It needn't be the lowest there, nor its charge the stable one. The cell has one defect for about 100 O, and a uniform background cancels any charge. Its O are matched to the perfect film's by the least movement, which also names any vacant site, and a distance from the defect is from the nearest of that site and its H. r²SCAN and LAK are meta-GGAs, and HSE06 is a screened hybrid. A shift is a core electron's binding energy, as XPS sees it, less its element's mean in the perfect cell. An initial-state shift has no hole, and is that of the depth of r²SCAN's 1s level, for the metals too. A shift with the hole comes from the cost in total energy of taking an electron from one atom's O 1s, In 3d, Ga 2p or Zn 2p shell and out of the cell, while the valence electrons relax, without spin, and the atoms and the other core electrons are held. That cost less the 1s level's depth is set against its mean over eight O, or two atoms of that metal, drawn at random from the perfect cell, and the difference is added to the initial-state shift. A defect's cell is aligned with the perfect one on the levels of the half of the atoms that lie furthest from the defect. The atoms described are any hydroxyl's O, the nearest metal to any H on metal and, where electrons are trapped, the nearby metal or pair of metals whose spheres gain most s electrons in r²SCAN. Beside an H, those must also match the metals that hold the electrons in our DFT code. If that leaves no O or no metal, the most changed one is added, which is that within 4 Å whose 1s level the defect moves most, up or down. In, Ga and Zn count as bonded to O within 2.65, 2.35 and 2.5 Å, and to H within 2.45, 2.2 and 2.25, and H to O within 1.3.", "film's_making": "The film is modelled by 8 cubic, periodic and stoichiometric cells of 180 atoms, with no surface and no hydrogen of their own. A learned potential cooled each from a melt, at 10 K/ps from 1,900 to 700 K, at no pressure. r²SCAN relaxed the cells to zero pressure, though a cube keeps a shear stress of about 1 GPa, and aged them: it put a vacancy (neutral, and +2) or a proton at each O, or a hydride beside each metal atom, relaxed, undid that and relaxed again, and kept any form that was over 0.04 eV lower with no O–O or metal–metal bond. A wider search can still find lower ones. A sputtered or ALD film isn't made so, and its structure may differ.", "known_errors": "An initial-state shift can have the wrong sign beside a defect: in our first 450 or so defects, r²SCAN's hole added 0.4 to 1.0 eV at a hydroxyl, and took 0.3 to 1.0 eV from a metal with trapped electrons, 0.2 ± 0.1 from a hydride's metal and 0.1 ± 0.2 from an O beside a vacancy. Beside a charged defect that was alone, with no free carriers, the shifts would be roughly 0.2 eV higher for each positive charge and lower for each negative one, which can be 100% of them, and that isn't added. The few drawn atoms leave the zero of the shifts with a hole unsure by about 0.04 eV, or 8% of a shift of 0.5 eV. In five defects' cells, a cutoff of 600 eV or four k-points moved r²SCAN's shifts by at most 0.01 eV, or 2% of their mean size. Between gases, such shifts were within about 5% of those of PySCF with all electrons, though each metal had only two or three gases. No larger cell was tried, and no second code has repeated a film.", "lab_check": "Against hydroxyls' measured O 1s shifts in eight crystalline hydroxides and oxyhydroxides, r²SCAN's were 14% (0.16 eV) off on average, mostly too small, which passes our bar of 25%. LAK's and HSE06's were 12% off. In amorphous InGaZnO₄, ZnGa₂O₄ and ZnAl₂O₄, seven separations of O 1s from a metal's line, less the same in that metal's own oxide, were 92% (0.23 eV) off in r²SCAN, which misses that bar, though the sources themselves scatter by 0.1 to 0.3 eV. The shifts of metal–metal bonds in GaSe and InSe had the right sign and were 33% too small, but are too few for a test. No shift at a vacancy or a hydride was checked.", "series": "XPS shifts: oxygen vacancies in amorphous In–Ga oxide (In:Ga = 2:1)", "cell": {"name": "cell 6, site 115", "atoms_with_no_defect": "In48 Ga24 O108", "side_Å": 13.28, "film's_density_g/cm³": 6.44}, "charge": "+2", "metals_about_the_vacant_site_in_the_perfect_film": "In3Ga", "atoms_within_4_Å_of_the_defect_or_described_below,_by_their_numbers_in_this_cell,_xyz_in_Å": "the vacant site: 0.00 0.00 0.00; O 75: -1.12 0.68 -1.26; In 40: -1.19 1.90 0.37; Ga 58: -1.33 -1.98 0.41; O 145: 0.35 -2.46 -0.34; In 46: 0.56 0.46 -2.41; O 105: 0.41 2.31 1.52; O 72: 1.88 1.61 -1.32; O 99: -0.36 -1.97 1.96; O 85: -2.77 -0.75 0.39; In 30: 2.45 1.63 1.18; Ga 70: 1.10 -3.08 1.29; O 140: 3.53 0.19 0.32; O 89: 1.02 -1.40 -3.13; In 25: -3.01 0.19 -2.07; O 137: -1.10 0.82 3.62; O 95: -2.78 2.11 1.72; O 97: 2.59 -2.17 1.95; In 34: -0.78 -1.14 3.75", "about_this_form": ["A wider search in r²SCAN has since found a lower form at this site and charge."], "atoms": [{"line": "O 1s of atom 75", "is": "the most changed O within 4 Å", "neighbours_(and_how_many_O_each_metal_has)": "In at 2.03 Å (4 O), In at 2.04 Å (4 O), In at 2.12 Å (6 O)", "from_the_defect_Å": 1.82, "in_the_perfect_film": "In at 2.07 Å (5 O), In at 2.08 Å (5 O), In at 2.11 Å (6 O)", "moved_from_there_Å": 1.0, "initial-state_shift_in_r²SCAN_eV": 0.66, "of_which_the_change_from_the_perfect_film_eV": 0.77, "shift_with_the_hole_eV": {"r²SCAN": 0.65, "LAK": 0.66, "HSE06": 0.69}}, {"line": "In 3d of atom 40", "is": "the most changed metal within 4 Å", "neighbours": "O at 2.02, 2.03, 2.10 and 2.10 Å; nearest metal Ga at 3.14 Å", "from_the_defect_Å": 2.27, "in_the_perfect_film": "O at 2.10, 2.11, 2.13, 2.20, 2.26 and 2.46 Å; nearest metal Ga at 2.93 Å", "moved_from_there_Å": 0.3, "initial-state_shift_in_r²SCAN_eV": 0.73, "of_which_the_change_from_the_perfect_film_eV": 0.6, "shift_with_the_hole_eV": {"r²SCAN": 0.68, "LAK": 0.66, "HSE06": 0.73}}], "other_atoms_within_4_Å": {"columns": "the atom (and its neighbours), its distance from the defect in Å, its initial-state shift in r²SCAN, and the change in that from the perfect film, in eV", "rows": ["Ga 58 (4 O, was 5 O) 2.42 0.45 0.41", "O 145 (InGa2) 2.51 0.04 0.62", "In 46 (4 O, was 5 O) 2.52 0.45 0.30", "O 105 (In3Ga) 2.79 0.48 0.45", "O 72 (In4) 2.80 0.29 0.17", "O 99 (InGa2) 2.80 -0.03 0.24", "O 85 (In2Ga2) 2.89 0.47 0.20", "In 30 (6 O) 3.17 0.13 0.21", "Ga 70 (5 O) 3.52 0.33 0.29", "O 140 (In3) 3.55 -0.22 0.12", "O 89 (In3Ga) 3.58 0.55 0.07", "In 25 (6 O, was 5 O) 3.66 0.15 0.19", "O 137 (In2Ga) 3.87 0.11 0.18", "O 95 (In2Ga2) 3.89 0.72 0.47", "O 97 (InGa2) 3.90 0.43 -0.01", "In 34 (4 O) 3.99 0.04 0.09"]}, "initial-state_shifts_in_r²SCAN_of_the_cell's_107_O": {"mean_change_from_the_perfect_film_of_the_11_within_4_Å_eV": 0.3, "greatest_eV": {"here": 0.84, "at_the_same_sites_in_the_perfect_film": 0.8}, "number_over_+0.8_eV": {"here": 2, "at_the_same_sites_in_the_perfect_film": 0}}, "rough_addition_to_the_shifts_beside_the_defect_if_it_were_alone,_with_no_background_or_free_carriers,_as_a_point_charge_in_the_film's_calculated_static_permittivity_eV": 0.34, "mean_seconds_for_one_hole_on_16_vCPUs,_with_the_last_two_starting_from_r²SCAN's_orbitals": {"the start in PBEsol": 434, "r²SCAN": 706, "LAK": 910, "HSE06": 4030}, "run_times": ["r²SCAN ground state, with core levels and field gradients, in VASP, 2 runs (179 to 180 atoms): 545 to 598 s each on 16 vCPUs (AMD EPYC, Intel Xeon).", "single points with a core hole in r²SCAN, then LAK, then HSE06, in VASP, 2 runs (179 atoms): 4,301 to 7,862 s each on 16 vCPUs (AMD EPYC).", "LAK ground state, with core levels and field gradients, in VASP (179 atoms): 768 s on 16 vCPUs (AMD EPYC).", "HSE06 ground state, with core levels and field gradients, in VASP (179 atoms): 2,791 s on 16 vCPUs (AMD EPYC)."]}